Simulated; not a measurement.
{"material": "Si₀.₅Ge₀.₅/Si on Si₀.₉₆₈₇₅Sn₀.₀₃₁₂₅(110)", "family": "junctions of silicon, germanium and tin", "design": {"substrate": "Si0.96875Sn0.03125", "face": "110", "first": "Si0.5Ge0.5", "second": "Si"}, "junction": "Si₀.₅Ge₀.₅/Si on Si₀.₉₆₈₇₅Sn₀.₀₃₁₂₅(110)", "substrate": "Si0.96875Sn0.03125", "face": "110", "method": "VASP. Each layer is strained to the substrate's lattice and relaxed in r²SCAN+rVV10. Its band edges are HSE06's, plus the shift that spin–orbit coupling gives the valence edge in r²SCAN. A superlattice of the two, relaxed in r²SCAN, lines them up. An alloy's conduction edge is the centre of its lowest unfolded valley. Its valence edge comes from the centre of its cell's three top levels, split again by the standard three-band formula, with its parents' calculated splitting under this strain and the cell's own strength of spin–orbit coupling.", "check_against_measurements": {"summary": "Against 19 measured junctions on (001), the barrier for holes missed by 0.10 eV on average, which passed narrowly. Most were measured by only one laboratory each, 17 have pure silicon as one side, and only three differ in tin, by up to 10%. The four barriers for electrons all join silicon to alloys with at most 35% germanium, so those in germanium-rich or tin alloys are unchecked, as are junctions of germanium with its tin alloys, the (110) face and the gaps.", "properties": {"barrier for holes": {"bar": "met", "least_change_taken_as_resolved": "0.2 eV"}, "barrier for electrons": {"bar": "missed, with only four measured junctions against the six needed, though those were 0.05 eV off on average", "least_change_taken_as_resolved": "0.2 eV"}}}, "limits": "The atoms are at rest and the interfaces abrupt. Each layer is taken as coherent and uniform, whether or not it could be grown so. This method's gaps are mostly too small, by up to about 0.3 eV in cubic III–V compounds, 0.5 in cubic II–VI ones and 0.9 in ZnO, so it can close a narrow gap that is really open. Against the centre of the top levels in cells of 256 atoms, in r²SCAN without spin–orbit coupling, an alloy's valence edge was mostly within 0.04 eV, but up to 0.12 too low in alloys of very unlike anions, whose highest, partly localised level lay up to 0.18 above it. The small cell also mixes the valleys, so the conduction edge can lie 0.3 eV above the cell's lowest level, and is then uncertain by about 0.1.", "definition": "A barrier is the step in energy that a carrier meets in passing from the first layer into the second, as the mean of the superlattice's two interfaces. For electrons it is the second layer's conduction edge less the first's, and for holes the first layer's valence edge less the second's.", "barriers_eV": {"HSE06": {"electrons": -0.186, "holes": 0.421}, "HSE06 with spin–orbit coupling": {"electrons": -0.186, "holes": 0.463}}, "alignment_as_calculated": "of type II, with electrons in the second layer and holes in the first, whose edges lie 0.62 eV apart, though its smaller barrier is near enough to zero for the method's error to change the type", "first_layer": {"material": "Si0.5Ge0.5", "cell": "one special quasirandom structure of 32 atoms", "unstrained_a_by_Vegards_law_A": 5.541, "mean_strain_in_plane_percent": -1.35, "strain_along_growth_axis_percent": 0.43, "mean_tensile_stress_in_plane_GPa": -2.6, "mean_bond_lengths_A": {"Ge–Ge": 2.422, "Si–Ge": 2.38, "Si–Si": 2.344}, "band_gap_eV": {"HSE06": 0.85, "HSE06 with spin–orbit coupling": 0.804}, "HSE06_valleys_above_conduction_edge_eV": {"Δ": [0.15, 0.15, 0.0], "X": [0.28, 0.28, 0.06], "L": [0.75, 0.75, 0.53, 0.53], "Γ": [1.74]}, "splitting_of_top_two_valence_bands_from_its_parents_under_this_strain_eV": 0.081, "small_cells_own_highest_level_above_the_valence_edge_eV": -0.009, "structure_before_relaxing": {"cell_A": [[7.73, 0.0, 0.0], [0.0, 10.932, 0.0], [0.0, 0.0, 7.9]], "symbols": ["Ge", "Si", "Ge", "Ge", "Ge", "Si", "Si", "Si", "Ge", "Ge", "Si", "Ge", "Ge", "Ge", "Ge", "Si", "Si", "Si", "Si", "Ge", "Si", "Si", "Ge", "Si", "Si", "Ge", "Ge", "Ge", "Si", "Ge", "Si", "Si"], "positions_A": [[0.0, 0.0, 0.988], [0.0, 1.366, 2.963], [1.933, 2.733, 2.963], [1.933, 4.1, 0.988], [0.0, 0.0, 4.938], [0.0, 1.366, 6.913], [1.933, 2.733, 6.913], [1.933, 4.1, 4.938], [0.0, 5.466, 0.988], [0.0, 6.832, 2.963], [1.933, 8.199, 2.963], [1.933, 9.566, 0.988], [0.0, 5.466, 4.938], [0.0, 6.832, 6.913], [1.933, 8.199, 6.913], [1.933, 9.566, 4.938], [3.865, 0.0, 0.988], [3.865, 1.366, 2.963], [5.798, 2.733, 2.963], [5.798, 4.1, 0.988], [3.865, 0.0, 4.938], [3.865, 1.366, 6.913], [5.798, 2.733, 6.913], [5.798, 4.1, 4.938], [3.865, 5.466, 0.988], [3.865, 6.832, 2.963], [5.798, 8.199, 2.963], [5.798, 9.566, 0.988], [3.865, 5.466, 4.938], [3.865, 6.832, 6.913], [5.798, 8.199, 6.913], [5.798, 9.566, 4.938]]}, "structure_after_relaxing": {"cell_A": [[7.73, 0.0, 0.0], [0.0, 10.932, 0.0], [0.0, 0.0, 7.87]], "symbols": ["Ge", "Si", "Ge", "Ge", "Ge", "Si", "Si", "Si", "Ge", "Ge", "Si", "Ge", "Ge", "Ge", "Ge", "Si", "Si", "Si", "Si", "Ge", "Si", "Si", "Ge", "Si", "Si", "Ge", "Ge", "Ge", "Si", "Ge", "Si", "Si"], "positions_A": [[-0.0, 0.063, 0.984], [-0.027, 1.386, 2.967], [1.947, 2.713, 2.98], [1.962, 4.07, 0.953], [0.0, 0.006, 4.919], [0.027, 1.386, 6.87], [1.947, 2.713, 6.856], [1.961, 4.07, 4.945], [0.0, 5.476, 0.984], [0.03, 6.855, 2.968], [1.95, 8.231, 2.981], [1.962, 9.582, 1.015], [-0.0, 5.419, 4.919], [-0.03, 6.855, 6.869], [1.949, 8.232, 6.858], [1.962, 9.581, 4.892], [3.865, 0.058, 0.984], [3.892, 1.334, 2.964], [5.783, 2.713, 2.981], [5.769, 4.07, 1.014], [3.865, 0.007, 4.919], [3.838, 1.334, 6.873], [5.784, 2.713, 6.857], [5.769, 4.07, 4.892], [3.865, 5.471, 0.984], [3.835, 6.796, 2.965], [5.781, 8.232, 2.98], [5.768, 9.582, 0.953], [3.865, 5.42, 4.919], [3.895, 6.796, 6.873], [5.78, 8.231, 6.856], [5.768, 9.582, 4.945]]}}, "second_layer": {"material": "Si", "cell": "four atoms", "unstrained_a_by_Vegards_law_A": 5.432, "mean_strain_in_plane_percent": 0.63, "strain_along_growth_axis_percent": -0.3, "mean_tensile_stress_in_plane_GPa": 1.4, "mean_bond_lengths_A": {"Si–Si": 2.36}, "band_gap_eV": {"HSE06": 1.085, "HSE06 with spin–orbit coupling": 1.081}, "HSE06_valleys_above_conduction_edge_eV": {"Δ": [0.0, 0.0, 0.04], "X": [0.15, 0.15, 0.12], "L": [1.01, 1.01, 1.1, 1.1], "Γ": [2.11]}, "r2SCAN_splitting_of_top_two_valence_bands_eV": 0.072, "structure_before_relaxing": {"cell_A": [[3.865, 0.0, 0.0], [0.0, 5.466, 0.0], [0.0, 0.0, 3.827]], "symbols": ["Si", "Si", "Si", "Si"], "positions_A": [[0.0, 0.0, 0.957], [0.0, 1.366, 2.87], [1.933, 2.733, 2.87], [1.933, 4.1, 0.957]]}, "structure_after_relaxing": {"cell_A": [[3.865, 0.0, 0.0], [0.0, 5.466, 0.0], [0.0, 0.0, 3.829]], "symbols": ["Si", "Si", "Si", "Si"], "positions_A": [[0.0, -0.003, 0.957], [-0.0, 1.37, 2.872], [1.933, 2.73, 2.872], [1.933, 4.103, 0.957]]}}, "superlattice_before_relaxing": {"cell_A": [[7.73, 0.0, 0.0], [0.0, 10.932, 0.0], [0.0, 0.0, 31.058]], "symbols": ["Ge", "Si", "Ge", "Ge", "Ge", "Si", "Si", "Si", "Ge", "Ge", "Si", "Ge", "Ge", "Ge", "Ge", "Si", "Si", "Si", "Si", "Ge", "Si", "Si", "Ge", "Si", "Si", "Ge", "Ge", "Ge", "Si", "Ge", "Si", "Si", "Ge", "Si", "Ge", "Ge", "Ge", "Si", "Si", "Si", "Ge", "Ge", "Si", "Ge", "Ge", "Ge", "Ge", "Si", "Si", "Si", "Si", "Ge", "Si", "Si", "Ge", "Si", "Si", "Ge", "Ge", "Ge", "Si", "Ge", "Si", "Si", "Si", "Si", "Si", "Si", "Si", "Si", "Si", "Si", "Si", "Si", "Si", "Si", "Si", "Si", "Si", "Si", "Si", "Si", "Si", "Si", "Si", "Si", "Si", "Si", "Si", "Si", "Si", "Si", "Si", "Si", "Si", "Si", "Si", "Si", "Si", "Si", "Si", "Si", "Si", "Si", "Si", "Si", "Si", "Si", "Si", "Si", "Si", "Si", "Si", "Si", "Si", "Si", "Si", "Si", "Si", "Si", "Si", "Si", "Si", "Si", "Si", "Si", "Si", "Si"], "positions_A": [[7.73, 0.063, 0.984], [7.703, 1.386, 2.967], [1.947, 2.713, 2.98], [1.962, 4.07, 0.953], [0.0, 0.006, 4.919], [0.027, 1.386, 6.87], [1.947, 2.713, 6.856], [1.961, 4.07, 4.945], [0.0, 5.476, 0.984], [0.03, 6.855, 2.968], [1.95, 8.231, 2.981], [1.962, 9.582, 1.015], [7.73, 5.419, 4.919], [7.7, 6.855, 6.869], [1.949, 8.232, 6.858], [1.962, 9.581, 4.892], [3.865, 0.058, 0.984], [3.892, 1.334, 2.964], [5.783, 2.713, 2.981], [5.769, 4.07, 1.014], [3.865, 0.007, 4.919], [3.838, 1.334, 6.873], [5.784, 2.713, 6.857], [5.769, 4.07, 4.892], [3.865, 5.471, 0.984], [3.835, 6.796, 2.965], [5.781, 8.232, 2.98], [5.768, 9.582, 0.953], [3.865, 5.42, 4.919], [3.895, 6.796, 6.873], [5.78, 8.231, 6.856], [5.768, 9.582, 4.945], [7.73, 0.063, 8.854], [7.703, 1.386, 10.837], [1.947, 2.713, 10.85], [1.962, 4.07, 8.823], [0.0, 0.006, 12.789], [0.027, 1.386, 14.74], [1.947, 2.713, 14.726], [1.961, 4.07, 12.815], [0.0, 5.476, 8.854], [0.03, 6.855, 10.838], [1.95, 8.231, 10.851], [1.962, 9.582, 8.885], [7.73, 5.419, 12.789], [7.7, 6.855, 14.739], [1.949, 8.232, 14.728], [1.962, 9.581, 12.762], [3.865, 0.058, 8.854], [3.892, 1.334, 10.834], [5.783, 2.713, 10.851], [5.769, 4.07, 8.884], [3.865, 0.007, 12.789], [3.838, 1.334, 14.743], [5.784, 2.713, 14.727], [5.769, 4.07, 12.762], [3.865, 5.471, 8.854], [3.835, 6.796, 10.835], [5.781, 8.232, 10.85], [5.768, 9.582, 8.823], [3.865, 5.42, 12.789], [3.895, 6.796, 14.743], [5.78, 8.231, 14.726], [5.768, 9.582, 12.815], [0.0, 10.929, 16.697], [0.0, 1.37, 18.612], [1.933, 2.73, 18.612], [1.933, 4.103, 16.697], [0.0, 10.929, 20.527], [0.0, 1.37, 22.441], [1.933, 2.73, 22.441], [1.933, 4.103, 20.527], [0.0, 10.929, 24.356], [0.0, 1.37, 26.271], [1.933, 2.73, 26.271], [1.933, 4.103, 24.356], [0.0, 10.929, 28.186], [0.0, 1.37, 30.1], [1.933, 2.73, 30.1], [1.933, 4.103, 28.186], [0.0, 5.463, 16.697], [0.0, 6.836, 18.612], [1.933, 8.196, 18.612], [1.933, 9.569, 16.697], [0.0, 5.463, 20.527], [0.0, 6.836, 22.441], [1.933, 8.196, 22.441], [1.933, 9.569, 20.527], [0.0, 5.463, 24.356], [0.0, 6.836, 26.271], [1.933, 8.196, 26.271], [1.933, 9.569, 24.356], [0.0, 5.463, 28.186], [0.0, 6.836, 30.1], [1.933, 8.196, 30.1], [1.933, 9.569, 28.186], [3.865, 10.929, 16.697], [3.865, 1.37, 18.612], [5.798, 2.73, 18.612], [5.798, 4.103, 16.697], [3.865, 10.929, 20.527], [3.865, 1.37, 22.441], [5.798, 2.73, 22.441], [5.798, 4.103, 20.527], [3.865, 10.929, 24.356], [3.865, 1.37, 26.271], [5.798, 2.73, 26.271], [5.798, 4.103, 24.356], [3.865, 10.929, 28.186], [3.865, 1.37, 30.1], [5.798, 2.73, 30.1], [5.798, 4.103, 28.186], [3.865, 5.463, 16.697], [3.865, 6.836, 18.612], [5.798, 8.196, 18.612], [5.798, 9.569, 16.697], [3.865, 5.463, 20.527], [3.865, 6.836, 22.441], [5.798, 8.196, 22.441], [5.798, 9.569, 20.527], [3.865, 5.463, 24.356], [3.865, 6.836, 26.271], [5.798, 8.196, 26.271], [5.798, 9.569, 24.356], [3.865, 5.463, 28.186], [3.865, 6.836, 30.1], [5.798, 8.196, 30.1], [5.798, 9.569, 28.186]]}, "superlattice_after_relaxing": {"cell_A": [[7.73, 0.0, 0.0], [0.0, 10.932, 0.0], [0.0, 0.0, 31.058]], "symbols": ["Ge", "Si", "Ge", "Ge", "Ge", "Si", "Si", "Si", "Ge", "Ge", "Si", "Ge", "Ge", "Ge", "Ge", "Si", "Si", "Si", "Si", "Ge", "Si", "Si", "Ge", "Si", "Si", "Ge", "Ge", "Ge", "Si", "Ge", "Si", "Si", "Ge", "Si", "Ge", "Ge", "Ge", "Si", "Si", "Si", "Ge", "Ge", "Si", "Ge", "Ge", "Ge", "Ge", "Si", "Si", "Si", "Si", "Ge", "Si", "Si", "Ge", "Si", "Si", "Ge", "Ge", "Ge", "Si", "Ge", "Si", "Si", "Si", "Si", "Si", "Si", "Si", "Si", "Si", "Si", "Si", "Si", "Si", "Si", "Si", "Si", "Si", "Si", "Si", "Si", "Si", "Si", "Si", "Si", "Si", "Si", "Si", "Si", "Si", "Si", "Si", "Si", "Si", "Si", "Si", "Si", "Si", "Si", "Si", "Si", "Si", "Si", "Si", "Si", "Si", "Si", "Si", "Si", "Si", "Si", "Si", "Si", "Si", "Si", "Si", "Si", "Si", "Si", "Si", "Si", "Si", "Si", "Si", "Si", "Si", "Si"], "positions_A": [[7.73, 0.056, 0.989], [7.703, 1.387, 2.968], [1.949, 2.716, 2.984], [1.961, 4.08, 0.959], [-0.0, 0.01, 4.924], [0.028, 1.386, 6.878], [1.948, 2.714, 6.866], [1.962, 4.067, 4.954], [-0.0, 5.494, 0.955], [0.03, 6.854, 2.961], [1.952, 8.233, 2.982], [1.961, 9.559, 0.995], [7.73, 5.416, 4.916], [7.699, 6.854, 6.871], [1.949, 8.234, 6.859], [1.963, 9.584, 4.893], [3.865, 0.051, 0.992], [3.892, 1.331, 2.97], [5.781, 2.718, 2.972], [5.769, 4.069, 0.99], [3.865, 0.011, 4.927], [3.837, 1.335, 6.88], [5.784, 2.714, 6.86], [5.768, 4.067, 4.89], [3.865, 5.49, 0.962], [3.835, 6.791, 2.965], [5.779, 8.231, 2.995], [5.769, 9.571, 0.964], [3.865, 5.417, 4.921], [3.895, 6.796, 6.874], [5.779, 8.233, 6.865], [5.767, 9.584, 4.957], [7.73, 0.065, 8.863], [7.702, 1.388, 10.847], [1.948, 2.714, 10.866], [1.962, 4.071, 8.835], [0.0, 0.012, 12.8], [0.027, 1.365, 14.774], [1.941, 2.725, 14.77], [1.96, 4.064, 12.839], [0.0, 5.479, 8.863], [0.031, 6.856, 10.854], [1.952, 8.234, 10.86], [1.963, 9.581, 8.89], [7.73, 5.419, 12.808], [7.701, 6.832, 14.783], [1.942, 8.238, 14.744], [1.96, 9.581, 12.772], [3.865, 0.059, 8.859], [3.893, 1.333, 10.839], [5.781, 2.714, 10.86], [5.768, 4.071, 8.891], [3.865, 0.012, 12.795], [3.839, 1.339, 14.749], [5.79, 2.724, 14.758], [5.77, 4.065, 12.775], [3.865, 5.473, 8.859], [3.834, 6.793, 10.845], [5.779, 8.234, 10.866], [5.767, 9.581, 8.835], [3.865, 5.419, 12.802], [3.894, 6.801, 14.753], [5.788, 8.238, 14.757], [5.77, 9.581, 12.835], [0.001, 10.935, 16.692], [-0.001, 1.369, 18.61], [1.931, 2.726, 18.608], [1.934, 4.092, 16.692], [0.0, 10.925, 20.521], [-0.0, 1.37, 22.433], [1.933, 2.729, 22.43], [1.932, 4.105, 20.518], [0.0, 10.929, 24.347], [0.0, 1.368, 26.263], [1.932, 2.729, 26.257], [1.933, 4.101, 24.344], [-0.0, 10.923, 28.175], [0.001, 1.39, 30.066], [1.94, 2.717, 30.057], [1.934, 4.108, 28.165], [-0.001, 5.445, 16.725], [0.001, 6.836, 18.617], [1.931, 8.195, 18.609], [1.935, 9.59, 16.714], [-0.0, 5.465, 20.529], [0.0, 6.837, 22.439], [1.933, 8.196, 22.438], [1.933, 9.567, 20.524], [-0.0, 5.461, 24.347], [-0.0, 6.835, 26.257], [1.932, 8.195, 26.263], [1.933, 9.57, 24.351], [0.0, 5.463, 28.168], [-0.001, 6.858, 30.059], [1.94, 8.191, 30.082], [1.935, 9.569, 28.177], [3.864, 10.935, 16.689], [3.866, 1.373, 18.606], [5.799, 2.725, 18.62], [5.796, 4.103, 16.72], [3.865, 10.926, 20.517], [3.865, 1.368, 22.433], [5.797, 2.729, 22.437], [5.798, 4.105, 20.527], [3.865, 10.93, 24.351], [3.865, 1.371, 26.268], [5.798, 2.729, 26.265], [5.797, 4.101, 24.351], [3.865, 10.923, 28.18], [3.864, 1.365, 30.093], [5.791, 2.719, 30.072], [5.796, 4.107, 28.174], [3.866, 5.444, 16.72], [3.864, 6.84, 18.611], [5.799, 8.196, 18.598], [5.795, 9.579, 16.686], [3.865, 5.465, 20.524], [3.865, 6.835, 22.439], [5.797, 8.196, 22.432], [5.797, 9.566, 20.515], [3.865, 5.461, 24.351], [3.865, 6.838, 26.263], [5.798, 8.195, 26.256], [5.797, 9.57, 24.344], [3.865, 5.462, 28.174], [3.866, 6.831, 30.089], [5.79, 8.189, 30.068], [5.795, 9.57, 28.167]]}, "run_times": ["r²SCAN+rVV10 relaxation of a strained layer in VASP, 2 runs (4 to 32 atoms): 90 to 1,053 s each on 16 vCPUs (AMD EPYC, Intel Xeon).", "r²SCAN and HSE06 levels of a strained layer in VASP, 2 runs (4 to 32 atoms): 24 to 1,882 s each on 16 vCPUs (AMD EPYC).", "r²SCAN levels of a strained layer, without and with spin–orbit coupling, in VASP, 2 runs (4 to 32 atoms): 38 to 479 s each on 16 vCPUs (Intel Xeon).", "r²SCAN relaxation of the superlattice in VASP (128 atoms): 739 s on 60 vCPUs (AMD EPYC)."]}